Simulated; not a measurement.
{"formula": "CdMnI4", "space_group": "C2/m", "property": "band gap", "method": {"name": "HSE06, without phonons or spin–orbit coupling, but for the values that name the coupling", "program": "dft", "known_error": "We have no test on such magnets, and in our tests on 44 magnetic insulators of 3d metals HSE06 missed the measured gap by 0.7 eV on average."}, "notes": ["Whether the gap is direct is judged in the zone of the magnetic cell, which is twice as large as the crystal's primitive cell and folds its bands.", "Excitations within a partly filled d shell can absorb light far below this gap.", "That is with the moments along c, and is only an estimate, since a magnet's band edges may be other states in the two methods.", "The remaining notes are on the crystal's structure and ground state.", "r²SCAN+U+rVV10 can choose the wrong magnetic order, or give one to a crystal that really has none."], "values": {"band_gap_eV": 2.9, "gap_type": "indirect", "least_direct_gap_eV": 3.18, "band_gap_with_spin_orbit_eV": 2.75, "sizes_of_the_largest_moments_within_atomic_spheres_μB": {"Mn": 4.64}}, "structure": {"cell": {"a": 15.557, "b": 4.194, "c": 7.28, "beta": 117.92}, "sites": [["Cd", "2a", 0, 0, 0], ["Mn", "2d", 0, 0.5, 0.5], ["I", "4i", 0.1225, 0, 0.7827], ["I", "4i", 0.3761, 0, 0.7031]], "relaxed_in": "r²SCAN+U+rVV10 (U = 1.7 eV on Mn)", "starting_structure": "a calculated one, made by putting other elements into a structure from the Materials Project or the Crystallography Open Database and relaxing it with the learned potential PET-OMat"}, "ground_state": {"method": "r²SCAN+U+rVV10", "program": "dft", "energy_above_hull_meV_per_atom": 3, "band_gap_eV": 2.38, "band_gap_with_spin_orbit_eV": 2.23, "magnetic_order": "antiferromagnetic"}, "notes_on_the_results": {"notes": ["The gap with spin–orbit coupling is HSE06's, less the 0.15 eV that the coupling takes from the gap in r²SCAN+U+rVV10 on this structure."]}, "run_times": {"this_property": ["HSE06 single point with band energies (12 atoms, 24 k-points, bands at 6 k-points, spin-polarised): 92 s on 16 vCPUs (AMD EPYC)."]}}